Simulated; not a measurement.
{"material": "amorphous SiO₂/largely crystalline HfO₂ with an oxide layer of 75% Ho and 25% U", "family": "dipole layers between amorphous silica and largely crystalline hafnia", "design": {"dopant": "U", "codopant": "Ho", "share": 75}, "added_cations_1e14_per_cm2": {"Ho": 5.44, "U": 1.81}, "method": "Learned potentials made this structure. NEP89 quenched the two films, and PET-MAD relaxed them, and then, with every mass set to 25 u, melted the middle of the stack at 5000 K, held it at 3200 K for 4.5 ps, cooled it to 1400 K in 9 ps and then to 100 K, and relaxed it. r²SCAN in our DFT code at 500 eV (PAW, Γ point, dipole correction) then relaxed it for up to 12 steps, towards 0.12 eV/Å. Atoms tagged 0 stayed where the potentials put them, and those tagged 2 moved as one body. The undoped stacks' and crystalline oxides' values were calculated beforehand in our DFT code, with the same PAW files. A threshold shift is the vacuum step of a blank, which is the same stack with a layer of HfO₂, less this stack's. The learned potential is poor for open 4f shells, so it melted Y in place of Ho, and only the DFT relaxation tells the two apart. There Ho is trivalent, with its 4f electrons held in the core, so their levels are left out of the gap.", "check_against_measurements": "This method missed its check: for six elements, differences between mean shifts were 0.32 V off, where 0.25 was allowed and predicting no change gives 0.44. That supports a large change's direction, and not its size. The other quantities are unchecked. No measured shift was compared for Ho. No measured shift was compared for U.", "limits": "There is no silicon channel, gate metal or fixed charge, and the layer was put at the interface by hand. The potentials have no explicit long-range electrostatics. PET-MAD's energies favour large dipoles more than r²SCAN's do, so it probably exaggerates differences between layers. The slab's free faces can set its gap. The melt's height is fixed by an assumed volume for each oxide, which the added thickness mostly repeats.", "note": "This is one small glass. Its step scatters from glass to glass by 0.6 to 1.2 V, depending on the layer, so only the mean of many is a prediction. A state's shares are as our DFT code divides it among the atoms, and another division would give other shares.", "caution": "Some of these results are doubtful; see the notes after them.", "zero_of_the_shifts": "The blank only adds HfO₂ to HfO₂, which should shift nothing, yet its vacuum step lies 0.26 ± 0.05 V from that of the stack with no layer, for an unknown cause. So the zero of these shifts is unsure by about that much, and those from the blank were mostly more negative than the measured ones. This layer's mean shift is negative from the blank and positive from the stack with no layer, so the calculation doesn't show which way it moves a threshold.", "threshold_shift_of_all_cells_V": {"mean": -0.225, "standard_error": 0.073, "cells": 126, "mean_from_the_stack_with_no_layer": 0.042}, "r2SCAN": {"vacuum_step_hafnia_less_silica_eV": -1.027, "slab_gap_eV": 1.405, "highest_filled_state_shares": {"O": 0.95, "Si": 0.0, "Hf": 0.05, "Ho": 0.0, "U": 0.0}, "lowest_empty_state_shares": {"O": 0.09, "Si": 0.0, "Hf": 0.0, "Ho": 0.0, "U": 0.91}, "threshold_shift_V": -0.517, "largest_force_left_eV_per_angstrom": 0.783, "dopants": {"Ho": {"effective_coordination_number": 5.44, "oxygen_bond_angstrom": 2.249, "share_of_its_oxygens_on_Si": 0.56, "share_of_its_oxygens_on_Hf": 0.44}, "U": {"effective_coordination_number": 4.56, "oxygen_bond_angstrom": 2.036, "share_of_its_oxygens_on_Si": 0.11, "share_of_its_oxygens_on_Hf": 0.44}}, "Si_O_Si_bridges": 41, "oxygens_on_one_Si": 15, "O_O_bonds": 0}, "structure_from_the_learned_potentials": {"cell_angstrom": [10.5, 10.5, 30.0], "elements": "O Si Si Si O O O Si O O O O O O O Si O O Si Si O O Si O O Si O O Si O Si O Si O Si O O O Si O O O O O Si Si O O O Si O O O O Si O O Si O O O O O Si O Si O Si Si Si O O O O O Hf O Hf O O Hf Hf Hf Hf Hf O O O Hf O O O O Hf O Hf O O O O O O O O O O O O O Hf O Hf Hf O Hf Hf O O O O Hf Hf O O O Hf O O Hf O Hf Hf Hf O O O Hf O O O O Hf O O Ho O O O Ho O O O O U O Ho O U O O Ho O Ho O Ho O O", "tags": "11101010011010101100010010001110100001111110111101101010100001010011101011112111111121212122222122121222122212212221111121112221112222112212212111111111111111111111111", "positions_angstrom": [[8.717, 6.608, 13.38], [5.963, 9.77, 10.44], [2.019, 5.988, 11.93], [6.634, 8.382, 7.73], [8.764, 0.804, 15.89], [3.826, 2.789, 9.045], [9.041, 6.31, 10.714], [9.465, 2.589, 8.497], [0.504, 2.255, 8.034], [0.239, 4.901, 18.215], [0.134, 8.309, 11.176], [0.215, 10.23, 7.991], [7.16, 10.348, 11.39], [9.564, 5.928, 6.31], [0.634, 9.461, 15.138], [0.152, 10.073, 6.356], [1.898, 4.682, 15.864], [4.961, 8.693, 11.126], [8.408, 1.641, 6.061], [4.251, 2.934, 7.505], [5.741, 6.997, 7.732], [6.706, 7.746, 16.335], [5.97, 5.375, 7.652], [7.142, 5.053, 6.589], [5.058, 5.761, 11.047], [5.689, 0.572, 6.323], [8.088, 7.968, 7.186], [10.138, 7.206, 8.621], [0.001, 1.646, 11.077], [3.269, 7.009, 12.02], [6.115, 4.598, 10.68], [8.391, 1.663, 7.695], [4.462, 2.084, 10.389], [6.766, 9.087, 9.172], [2.854, 0.858, 6.368], [1.548, 0.157, 5.696], [4.211, 0.313, 5.653], [1.123, 0.852, 10.21], [10.395, 7.043, 10.218], [7.766, 1.411, 13.48], [5.632, 3.075, 10.898], [6.713, 2.505, 15.661], [3.347, 2.064, 11.579], [4.683, 4.481, 7.206], [8.02, 6.23, 11.947], [3.019, 8.158, 17.025], [6.821, 7.335, 11.916], [9.407, 2.333, 10.096], [3.076, 2.492, 6.443], [8.232, 0.192, 12.523], [0.784, 2.681, 12.015], [6.43, 4.784, 9.088], [1.152, 6.003, 10.567], [9.149, 4.119, 8.101], [5.01, 7.203, 11.886], [2.651, 0.53, 7.979], [2.589, 4.49, 12.364], [9.586, 7.378, 7.087], [9.504, 0.503, 5.662], [8.792, 3.213, 5.662], [6.974, 1.133, 5.472], [5.053, 0.595, 10.097], [6.045, 9.573, 6.817], [7.371, 1.163, 15.045], [5.433, 1.809, 7.359], [8.686, 4.574, 6.607], [9.744, 0.612, 12.051], [0.145, 8.95, 16.631], [2.324, 2.882, 12.537], [1.196, 0.878, 8.612], [5.064, 5.204, 20.544], [10.424, 8.464, 6.19], [8.341, 2.719, 20.986], [5.09, 10.423, 20.474], [1.529, 2.596, 20.81], [8.045, 7.082, 17.673], [10.152, 1.313, 22.713], [3.181, 4.125, 20.423], [8.343, 8.092, 20.983], [1.185, 5.091, 20.629], [8.717, 1.044, 18.014], [10.054, 3.721, 20.42], [10.095, 9.071, 20.369], [6.847, 9.405, 20.376], [6.652, 5.092, 24.101], [6.645, 5.656, 18.479], [4.903, 9.044, 24.466], [4.796, 2.75, 20.872], [4.903, 7.676, 22.995], [1.258, 2.181, 16.802], [3.147, 3.841, 22.515], [6.651, 6.559, 22.707], [10.155, 3.841, 22.518], [10.151, 5.09, 24.104], [3.149, 1.312, 22.71], [1.567, 1.489, 19.008], [4.899, 3.794, 24.466], [1.404, 9.04, 24.467], [6.536, 8.205, 18.808], [10.15, 6.56, 22.711], [9.886, 7.592, 18.954], [1.404, 3.794, 24.478], [1.401, 0.983, 24.528], [8.401, 0.987, 24.527], [7.36, 4.762, 11.719], [8.398, 6.238, 24.525], [6.658, 3.839, 22.518], [4.902, 0.985, 24.52], [6.812, 2.999, 18.82], [4.902, 2.426, 22.994], [6.659, 9.089, 22.512], [3.265, 9.442, 20.332], [1.401, 7.675, 22.993], [1.4, 6.237, 24.525], [8.402, 7.677, 22.993], [1.184, 6.497, 19.27], [10.115, 3.258, 14.828], [3.083, 5.795, 19.084], [8.404, 5.404, 16.554], [1.474, 7.872, 20.735], [10.152, 10.337, 24.098], [4.961, 6.67, 19.196], [4.828, 7.888, 20.831], [4.219, 4.173, 14.622], [3.153, 6.561, 22.711], [6.654, 10.34, 24.097], [10.154, 9.09, 22.511], [8.821, 2.995, 17.23], [6.915, 4.198, 20.427], [10.12, 2.104, 19.121], [1.401, 2.428, 23.002], [8.404, 2.43, 23.0], [3.151, 10.337, 24.097], [8.407, 3.795, 24.477], [1.253, 10.343, 20.279], [1.385, 7.984, 17.265], [3.15, 5.089, 24.102], [6.655, 1.311, 22.708], [6.77, 0.406, 18.155], [4.903, 6.237, 24.528], [8.405, 9.044, 24.468], [6.96, 3.972, 17.06], [3.151, 9.089, 22.51], [8.619, 10.366, 19.833], [5.544, 9.603, 16.873], [2.296, 2.243, 14.055], [4.928, 4.063, 17.159], [8.561, 9.392, 13.412], [7.039, 8.035, 14.214], [3.018, 2.961, 18.76], [1.275, 6.437, 13.338], [6.457, 10.299, 15.066], [5.082, 7.235, 13.585], [3.482, 3.098, 16.062], [9.36, 8.03, 16.358], [4.981, 1.668, 19.003], [4.309, 1.474, 16.671], [10.409, 4.16, 16.437], [10.412, 10.236, 17.648], [3.477, 9.415, 16.195], [0.484, 1.18, 15.019], [3.624, 8.281, 18.588], [10.386, 8.131, 13.284], [8.658, 5.105, 20.156], [3.333, 6.143, 14.45], [3.68, 6.822, 16.459], [3.208, 0.316, 18.842]]}, "structure_after_r2SCAN": {"cell_angstrom": [10.5, 10.5, 30.0], "elements": "O Si Si Si O O O Si O O O O O O O Si O O Si Si O O Si O O Si O O Si O Si O Si O Si O O O Si O O O O O Si Si O O O Si O O O O Si O O Si O O O O O Si O Si O Si Si Si O O O O O Hf O Hf O O Hf Hf Hf Hf Hf O O O Hf O O O O Hf O Hf O O O O O O O O O O O O O Hf O Hf Hf O Hf Hf O O O O Hf Hf O O O Hf O O Hf O Hf Hf Hf O O O Hf O O O O Hf O O Ho O O O Ho O O O O U O Ho O U O O Ho O Ho O Ho O O", "tags": "11101010011010101100010010001110100001111110111101101010100001010011101011112111111121212122222122121222122212212221111121112221112222112212212111111111111111111111111", "positions_angstrom": [[8.89, 6.587, 13.358], [6.029, 9.859, 10.411], [2.153, 6.142, 11.857], [6.634, 8.382, 7.73], [8.178, 0.806, 15.884], [3.826, 2.789, 9.045], [9.196, 6.193, 10.728], [9.465, 2.589, 8.497], [0.504, 2.255, 8.034], [-0.596, 5.066, 17.801], [0.043, 8.378, 11.162], [0.215, 10.23, 7.991], [7.313, 10.531, 11.173], [9.564, 5.928, 6.31], [0.117, 9.706, 15.135], [0.152, 10.073, 6.356], [1.317, 4.799, 15.661], [5.143, 8.783, 11.22], [8.408, 1.641, 6.061], [4.251, 2.934, 7.505], [5.741, 6.997, 7.732], [6.177, 7.84, 16.106], [5.97, 5.375, 7.652], [7.142, 5.053, 6.589], [5.161, 5.83, 11.028], [5.689, 0.572, 6.323], [8.088, 7.968, 7.186], [10.138, 7.206, 8.621], [0.001, 1.751, 11.018], [3.42, 7.133, 11.987], [6.164, 4.618, 10.686], [8.391, 1.663, 7.695], [4.449, 2.132, 10.411], [6.766, 9.087, 9.172], [2.854, 0.858, 6.368], [1.548, 0.157, 5.696], [4.211, 0.313, 5.653], [1.081, 0.846, 10.213], [10.439, 7.088, 10.202], [7.713, 1.405, 13.435], [5.615, 3.121, 10.933], [6.058, 2.336, 15.343], [3.309, 2.144, 11.582], [4.683, 4.481, 7.206], [8.154, 6.187, 11.942], [2.426, 8.058, 16.737], [6.988, 7.327, 11.916], [9.317, 2.28, 10.071], [3.076, 2.492, 6.443], [8.255, 0.248, 12.423], [0.778, 2.988, 11.639], [6.43, 4.784, 9.088], [1.313, 6.202, 10.485], [9.149, 4.119, 8.101], [5.178, 7.255, 11.877], [2.651, 0.53, 7.979], [2.657, 4.626, 12.28], [9.586, 7.378, 7.087], [9.504, 0.503, 5.662], [8.792, 3.213, 5.662], [6.974, 1.133, 5.472], [5.042, 0.639, 10.129], [6.045, 9.573, 6.817], [6.923, 1.081, 14.833], [5.433, 1.809, 7.359], [8.686, 4.574, 6.607], [9.808, 0.839, 12.185], [-0.483, 9.036, 16.51], [2.223, 3.056, 12.384], [1.196, 0.878, 8.612], [4.298, 5.364, 20.119], [10.424, 8.464, 6.19], [7.549, 2.937, 20.548], [4.276, 10.632, 20.1], [0.702, 2.799, 20.395], [7.365, 6.998, 17.526], [9.363, 1.521, 22.267], [2.395, 4.274, 19.986], [7.594, 8.32, 20.53], [0.346, 5.259, 20.262], [7.689, 1.361, 17.849], [9.244, 3.941, 19.978], [9.326, 9.324, 19.893], [5.988, 9.53, 19.942], [5.863, 5.3, 23.656], [5.802, 5.6, 17.971], [4.114, 9.252, 24.02], [4.08, 2.929, 20.333], [4.114, 7.884, 22.55], [0.422, 2.384, 16.401], [2.359, 4.049, 22.07], [5.863, 6.767, 22.261], [9.366, 4.049, 22.073], [9.362, 5.298, 23.658], [2.361, 1.52, 22.264], [0.699, 1.579, 18.687], [4.11, 4.002, 24.02], [0.616, 9.248, 24.022], [5.848, 8.145, 18.488], [9.362, 6.768, 22.265], [9.118, 7.69, 18.579], [0.615, 4.002, 24.032], [0.612, 1.191, 24.082], [7.613, 1.195, 24.081], [7.419, 4.747, 11.724], [7.609, 6.446, 24.079], [5.87, 4.047, 22.072], [4.114, 1.193, 24.074], [6.317, 2.893, 18.328], [4.114, 2.634, 22.549], [5.87, 9.297, 22.067], [2.502, 9.644, 19.954], [0.612, 7.883, 22.547], [0.612, 6.445, 24.08], [7.614, 7.885, 22.548], [0.381, 6.657, 18.932], [9.522, 3.487, 14.371], [2.267, 5.979, 18.795], [7.583, 5.538, 16.045], [0.694, 8.099, 20.278], [9.363, 10.545, 23.653], [4.198, 6.787, 18.735], [4.055, 8.086, 20.397], [4.037, 4.487, 14.877], [2.365, 6.769, 22.265], [5.865, 10.548, 23.652], [9.365, 9.298, 22.066], [8.109, 3.218, 16.682], [6.059, 4.258, 19.924], [9.277, 2.31, 18.71], [0.612, 2.636, 22.556], [7.615, 2.638, 22.554], [2.362, 10.545, 23.652], [7.618, 4.003, 24.031], [0.499, 10.591, 20.092], [0.788, 7.924, 16.964], [2.362, 5.297, 23.656], [5.867, 1.519, 22.262], [5.832, 0.342, 17.832], [4.115, 6.445, 24.082], [7.616, 9.252, 24.023], [6.148, 4.011, 16.533], [2.362, 9.297, 22.065], [7.765, 10.604, 19.491], [4.932, 9.529, 16.338], [1.886, 2.459, 13.873], [4.264, 3.612, 17.264], [8.544, 9.428, 13.268], [7.197, 7.964, 14.246], [2.091, 3.102, 18.338], [1.393, 6.626, 13.242], [6.11, 10.189, 14.671], [5.234, 7.209, 13.558], [2.684, 3.262, 15.891], [8.787, 8.073, 16.066], [4.146, 1.754, 18.484], [3.328, 1.486, 16.166], [9.67, 4.362, 16.006], [9.835, 10.16, 17.692], [2.926, 8.891, 15.458], [-0.262, 1.326, 14.676], [3.011, 8.568, 18.172], [10.421, 8.21, 13.257], [7.782, 5.281, 19.553], [3.397, 6.478, 14.376], [3.337, 6.715, 16.601], [2.347, 0.482, 18.435]]}, "notes_on_the_results": {"known_limit": "Where our DFT code holds a lanthanide's 4f shell in the core, it uses pslibrary's PAW files with an added f projector. That projector was set by agreement with VASP, so a repeat in VASP isn't wholly independent. "}, "run_times": ["melt and quench of 2 cells with the learned potential PET-MAD, 64 runs (167 atoms): 2,405 to 5,706 s each on 4 vCPUs (AMD EPYC, Intel Xeon).", "r²SCAN relaxation in our DFT code, 128 runs (167 atoms): 357 to 2,439 s each on 16 vCPUs (AMD EPYC, Intel Xeon).", "HSE06 single point in our DFT code, 4 runs (167 atoms): 671 to 1,507 s each on 16 vCPUs (AMD EPYC, Intel Xeon)."]}